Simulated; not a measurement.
{"formula": "MgSiAs2", "space_group": "I-42d", "property": "electric field gradients and quadrupole couplings", "method": {"name": "r²SCAN", "program": "dft", "known_error": "In our tests on 74 crystals, 83 quadrupole couplings of various elements lay typically 10% from the measured ones, and within 25% four times in five, though small ones can be far off."}, "notes": ["The gradients are for atoms at rest. Vzz is the tensor's principal value of largest size. A coupling is the size of eQVzz/h, for the isotope's tabulated quadrupole moment Q (Stone, IAEA, INDC(NDS)-0833, 2021).", "The remaining notes are on the crystal's structure and ground state.", "The gap in r²SCAN is typically 20 to 30% too narrow, by our tests."], "caution": "Some of these results are doubtful; see the notes after them.", "values": {"sites": {"Mg": {"Vzz_1e21_V_per_m2": 1.16, "asymmetry": 0.0, "isotope": "25Mg", "quadrupole_coupling_size_MHz": 5.59, "highest_NQR_line_MHz": 1.68}, "Si": {"Vzz_1e21_V_per_m2": 0.26, "asymmetry": 0.0}, "As": {"Vzz_1e21_V_per_m2": -17.5, "asymmetry": 0.84, "Vzz_axis": "at 87° to its shortest bond (to Si)", "isotope": "75As", "quadrupole_coupling_size_MHz": 132, "highest_NQR_line_MHz": 73.1}}}, "structure": {"cell": {"a": 5.917, "c": 10.686}, "sites": [["Mg", "4a", 0, 0, 0], ["Si", "4b", 0, 0, 0.5], ["As", "8d", 0.2865, 0.25, 0.125]], "relaxed_in": "r²SCAN", "starting_structure": "a calculated one from the Materials Project"}, "ground_state": {"method": "r²SCAN", "program": "dft", "energy_above_hull_meV_per_atom": 0, "magnetic_order": "none"}, "notes_on_the_results": {"notes": ["By Löwdin's projections, As's p orbital along the axis of Vzz holds 1.67 electrons, and the two across it 1.23 each on average. These counts move charge from anions to cations, so they compare only between sites with like neighbours, and to about 0.03 electron. They can explain a change of tens of percent in a gradient, but no smaller one.", "Where the asymmetry is near 1, Vzz's sign and axis say little."]}, "run_times": {"this_property": ["r²SCAN single point with electric field gradients (8 atoms, 200 k-points): 6 s on 4 vCPUs (AMD EPYC).", "r²SCAN single point (8 atoms, 200 k-points): 7 s on 4 vCPUs (AMD EPYC).", "Together these used 52 vCPU-seconds."]}}